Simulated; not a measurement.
{"formula": "Mg2Pd9Au", "space_group": "P4/mmm", "property": "Bader charges", "method": {"name": "r²SCAN, with Bader's analysis of the density", "program": "our DFT code", "known_error": "In our tests on over 100 crystals, our DFT code's and VASP's mean charges of an element differed by 0.01 e in the median, and by about 0.3 e at most, in perchlorates, where our DFT code's match a calculation with all the electrons."}, "notes": ["Sites are numbered by element in the order of the structure's list, and are given only where an element's atoms differ by 0.05 e or more.", "A Bader charge is not an oxidation state: in a salt it's usually smaller, and in an alloy it also counts how the atoms share the space.", "Our own script averages the atoms' charges, and gives any maximum of the density on a bond between two like atoms of a non-metal or metalloid to those atoms.", "Electrons between the atoms, as in an electride, count as an atom's unless the density has a maximum there.", "The values leave out spin–orbit coupling."], "values": {"mean_charges_e": {"Mg": 1.62, "Pd": -0.34, "Au": -0.15}, "charges_of_unlike_sites_e": {"Pd1": 0.01, "Pd2": -0.53, "Pd3": -0.51, "Pd4": -0.26}, "mean_basin_volumes_Å3": {"Mg": 5.3, "Pd": 17.3, "Au": 17.2}}, "structure": {"cell": {"a": 3.937, "c": 11.825}, "sites": [["Mg", "2g", 0, 0, 0.3345], ["Pd", "1c", 0.5, 0.5, 0], ["Pd", "2e", 0, 0.5, 0.5], ["Pd", "2h", 0.5, 0.5, 0.3352], ["Pd", "4i", 0, 0.5, 0.17], ["Au", "1a", 0, 0, 0]], "relaxed_in": "r²SCAN", "starting_structure": "a calculated one from the Alexandria database"}, "ground_state": {"method": "r²SCAN", "program": "our DFT code", "energy_above_hull_meV_per_atom": 17, "magnetic_order": "none"}, "run_times": {"this_property": ["Our DFT code, r²SCAN single point with Bader charges (12 atoms, 486 k-points): 33 s on 4 vCPUs (AMD EPYC)."]}}